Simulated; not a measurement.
{"material": "Ca(111) on Ti-ended Ti₂AlN(0001) (211 MAX structure)", "family": "metal films on conducting carbides and nitrides", "design": {"metal": "Ca(111)", "substrate": "Ti2AlN(0001):Ti"}, "interface": "Ca(111) on Ti-ended Ti₂AlN(0001) (211 MAX structure)", "metal_structure": "fcc", "model": "A clean film on a clean face, at 0 K. It is strained to a common cell with at least six of its atoms to a layer, and never to a smaller one or a multiple of that, even where the two lattices match, so it usually meets the face at many different sites. The work of adhesion is the work to part them, or twice the metal's surface energy if that is less. The contact angle follows from it by the Young–Dupré equation.", "method": "r²SCAN+rVV10 with PAW at 450 eV, in the DFT code. The learned potential PET-MAD searched for the face's reconstruction and the film's placing, and DFT relaxed the lowest that it found, with the ceramic's lower half held and the film's outer layers rigid. There is no dipole correction. Each material's crystal and surface energy, and an insulator's band edges, were calculated once beforehand, and aren't among this design's timed runs.", "check_against_measurements": {"summary": "The work of adhesion was compared with published wetting, mostly read at second hand (Samsonov 1980, Xiao 1996, Nicholas 1998, Frage 2002, and others). Nearly all is of liquid drops, whose works were divided by 0.78, the median ratio of the liquids' measured tensions to the calculated surface energies. Only six pairs on these crystals were scored, too few for a verdict. Changes between Ag, Cu, Co and Ni on TiN were 0.89 J/m² off, against 1.68 for predicting none. The one change of substrate was 2.7 J/m² off, against a single doubtful angle for Co on ZrN, so the least change is supported only for a change of metal. On TiN and TiC, Ag, Cu, Co and Sn came out 0.5 to 1.2 J/m² too high. Pairs that reacted in the laboratory or were disputed were left out, though some are allowed here, such as Co on TiC. The angle was not scored, and the height is unchecked. Those six are all on the rock salt structure. Two that were found later, Cu on Mo₂C and Ag on Ti₂SnC, were missed by 0.1 and 0.2 J/m². The second was calculated to wet fully, so its value is just twice silver's surface energy. The other structures are unchecked, as are films of Sb, Bi and compounds.", "properties": {"work of adhesion": {"bar": "missed, with an error in a change of 1.30 J/m² where at most 0.45 was allowed, on 4 independent changes where 8 were needed", "least_change_taken_as_resolved": "1.5 J/m²"}}}, "warnings": ["This face's ending names its highest atoms, or an ionic crystal's highest cation, which needn't make up its whole outer plane."], "work_of_adhesion_J_per_m2": 1.12, "work_to_part_J_per_m2": 2.34, "work_to_part_before_sides_relax_J_per_m2": 2.37, "work_to_part_by_PET_MAD_J_per_m2": 2.29, "given_back_as_sides_relax_J_per_m2": {"film": 0.01, "ceramic": 0.01}, "contact_angle_degrees": 0, "metal_surface_energy_J_per_m2": 0.56, "ceramic_surface_energy_mean_of_both_faces_J_per_m2": 2.55, "first_layer_above_highest_ceramic_atom_angstrom": 2.85, "first_layer_to_nearest_ceramic_atom": {"Ca–Al": {"least_angstrom": 7.48, "mean_angstrom": 7.54, "film_atoms": 7, "film_atoms_near_the_least": 7, "near_means_within_angstrom": 0.35}, "Ca–Ti": {"least_angstrom": 2.98, "mean_angstrom": 3.12, "film_atoms": 7, "film_atoms_near_the_least": 7, "near_means_within_angstrom": 0.35}, "Ca–N": {"least_angstrom": 4.05, "mean_angstrom": 4.19, "film_atoms": 7, "film_atoms_near_the_least": 7, "near_means_within_angstrom": 0.35}}, "in_the_top_angstrom_of_a_cell_of_the_bare_face": "1 Ti", "area_angstrom2": 91.7, "film_principal_strains": [-0.0085, -0.0085], "angle_as_laid_between_film_shortest_in_plane_bond_and_face_shortest_repeat_degrees": 10.9, "k_mesh": [3, 3, 1], "crystals": ["Ti₂AlN is indexed in P63/mmc, with a = 2.971 Å, c = 13.601 Å, as DFT relaxed it. It started from the Materials Project's entry mp-4978, which PET-MAD relaxed first."], "structure_relaxed_by_PET_MAD": {"cell_angstrom": [[-8.913, -5.146, 0.0], [0.0, -10.292, 0.0], [0.0, 0.0, 35.094]], "elements": ["Al", "Al", "Al", "Al", "Al", "Al", "Al", "Al", "Al", "Al", "Al", "Al", "Ti", "Ti", "Ti", "Ti", "Ti", "Ti", "Ti", "Ti", "Ti", "Ti", "Ti", "Ti", "N", "N", "N", "N", "N", "N", "N", "N", "N", "N", "N", "N", "Ti", "Ti", "Ti", "Ti", "Ti", "Ti", "Ti", "Ti", "Ti", "Ti", "Ti", "Ti", "Al", "Al", "Al", "Al", "Al", "Al", "Al", "Al", "Al", "Al", "Al", "Al", "Ti", "Ti", "Ti", "Ti", "Ti", "Ti", "Ti", "Ti", "Ti", "Ti", "Ti", "Ti", "N", "N", "N", "N", "N", "N", "N", "N", "N", "N", "N", "N", "Ti", "Ti", "Ti", "Ti", "Ti", "Ti", "Ti", "Ti", "Ti", "Ti", "Ti", "Ti", "Ca", "Ca", "Ca", "Ca", "Ca", "Ca", "Ca", "Ca", "Ca", "Ca", "Ca", "Ca", "Ca", "Ca", "Ca", "Ca", "Ca", "Ca", "Ca", "Ca", "Ca", "Ca", "Ca", "Ca", "Ca", "Ca", "Ca", "Ca"], "positions_angstrom": [[-7.427, -11.149, 5.5], [-5.942, -8.576, 5.5], [-7.427, -6.004, 5.5], [-2.971, -8.576, 5.5], [-4.456, -6.004, 5.5], [-5.942, -3.431, 5.5], [-1.485, -6.004, 5.5], [-2.971, -3.431, 5.5], [-4.456, -11.149, 5.5], [-8.913, -8.576, 5.5], [-1.485, -0.858, 5.5], [-8.913, -13.722, 5.5], [-5.942, -12.007, 7.725], [-4.456, -9.434, 7.725], [-5.942, -6.861, 7.725], [-1.485, -9.434, 7.725], [-2.971, -6.861, 7.725], [-4.456, -4.288, 7.725], [0.0, -6.861, 7.725], [-1.485, -4.288, 7.725], [-2.971, -1.715, 7.725], [-7.427, -9.434, 7.725], [0.0, -1.715, 7.725], [-7.427, -4.288, 7.725], [-7.427, -12.865, 8.906], [-5.942, -10.292, 8.906], [-7.427, -7.719, 8.906], [-2.971, -10.292, 8.906], [-4.456, -7.719, 8.906], [-5.942, -5.146, 8.906], [-1.485, -7.719, 8.906], [-2.971, -5.146, 8.906], [-4.456, -2.573, 8.906], [-8.913, -10.292, 8.906], [-1.485, -2.573, 8.906], [-8.913, -5.146, 8.906], [-7.427, -11.149, 10.068], [-5.942, -8.576, 10.068], [-7.427, -6.003, 10.068], [-2.971, -8.576, 10.068], [-4.456, -6.003, 10.068], [-5.942, -3.43, 10.068], [-1.485, -6.003, 10.068], [-2.971, -3.43, 10.068], [-4.456, -11.149, 10.068], [0.0, -3.43, 10.068], [-1.486, -0.858, 10.068], [0.0, -8.576, 10.068], [-5.955, -12.013, 12.296], [-4.461, -9.421, 12.296], [-5.942, -6.86, 12.305], [-1.482, -9.42, 12.296], [-2.971, -6.854, 12.302], [-4.463, -4.298, 12.297], [-0.0, -6.861, 12.305], [-1.474, -4.296, 12.297], [-2.969, -1.716, 12.286], [-7.423, -9.435, 12.302], [0.014, -1.717, 12.297], [-7.431, -4.291, 12.302], [-7.434, -11.16, 14.556], [-5.945, -8.574, 14.553], [-7.419, -6.009, 14.556], [-2.977, -8.56, 14.539], [-4.459, -6.013, 14.556], [-5.954, -3.453, 14.541], [-1.478, -6.01, 14.559], [-2.963, -3.454, 14.506], [-4.474, -11.152, 14.502], [0.021, -3.439, 14.544], [-1.47, -0.849, 14.505], [0.0, -8.573, 14.557], [-7.433, -12.874, 15.712], [-5.951, -10.304, 15.686], [-7.422, -7.719, 15.715], [-2.98, -10.286, 15.632], [-4.463, -7.721, 15.712], [-5.938, -5.157, 15.716], [-1.485, -7.714, 15.713], [-2.959, -5.154, 15.695], [-4.457, -2.592, 15.635], [0.008, -5.155, 15.716], [-1.471, -2.573, 15.639], [0.001, 0.007, 15.69], [-5.912, -12.044, 16.839], [-4.468, -9.479, 16.836], [-5.943, -6.868, 16.904], [-1.527, -9.449, 16.84], [-2.975, -6.866, 16.89], [-4.417, -4.282, 16.849], [-0.001, -6.868, 16.906], [-1.475, -4.254, 16.85], [-2.97, -1.718, 16.716], [-7.424, -9.443, 16.89], [-0.028, -1.693, 16.848], [-7.429, -4.296, 16.89], [-10.635, -20.931, 19.803], [-8.07, -17.968, 19.824], [-14.472, -20.17, 19.815], [-11.905, -17.254, 19.73], [-9.318, -24.567, 19.819], [-15.748, -26.748, 19.801], [-13.16, -23.824, 19.819], [-12.773, -21.654, 23.157], [-10.233, -18.706, 23.135], [-7.673, -15.77, 23.166], [-14.05, -17.972, 23.123], [-11.493, -25.338, 23.132], [-8.953, -22.385, 23.159], [-15.313, -24.586, 23.162], [-14.892, -22.395, 26.391], [-12.345, -19.455, 26.391], [-9.799, -16.514, 26.391], [-7.252, -13.574, 26.391], [-13.618, -26.071, 26.391], [-11.072, -23.13, 26.391], [-8.525, -20.19, 26.391], [-10.648, -20.925, 29.594], [-8.101, -17.984, 29.594], [-14.467, -20.19, 29.594], [-11.921, -17.249, 29.594], [-9.374, -24.6, 29.594], [-15.74, -26.806, 29.594], [-13.194, -23.865, 29.594]]}, "structure_relaxed_by_DFT": {"cell_angstrom": [[-8.913, -5.146, 0.0], [0.0, -10.292, 0.0], [0.0, 0.0, 35.094]], "elements": ["Al", "Al", "Al", "Al", "Al", "Al", "Al", "Al", "Al", "Al", "Al", "Al", "Ti", "Ti", "Ti", "Ti", "Ti", "Ti", "Ti", "Ti", "Ti", "Ti", "Ti", "Ti", "N", "N", "N", "N", "N", "N", "N", "N", "N", "N", "N", "N", "Ti", "Ti", "Ti", "Ti", "Ti", "Ti", "Ti", "Ti", "Ti", "Ti", "Ti", "Ti", "Al", "Al", "Al", "Al", "Al", "Al", "Al", "Al", "Al", "Al", "Al", "Al", "Ti", "Ti", "Ti", "Ti", "Ti", "Ti", "Ti", "Ti", "Ti", "Ti", "Ti", "Ti", "N", "N", "N", "N", "N", "N", "N", "N", "N", "N", "N", "N", "Ti", "Ti", "Ti", "Ti", "Ti", "Ti", "Ti", "Ti", "Ti", "Ti", "Ti", "Ti", "Ca", "Ca", "Ca", "Ca", "Ca", "Ca", "Ca", "Ca", "Ca", "Ca", "Ca", "Ca", "Ca", "Ca", "Ca", "Ca", "Ca", "Ca", "Ca", "Ca", "Ca", "Ca", "Ca", "Ca", "Ca", "Ca", "Ca", "Ca"], "positions_angstrom": [[-7.427, -11.149, 5.5], [-5.942, -8.576, 5.5], [-7.427, -6.004, 5.5], [-2.971, -8.576, 5.5], [-4.456, -6.004, 5.5], [-5.942, -3.431, 5.5], [-1.485, -6.004, 5.5], [-2.971, -3.431, 5.5], [-4.456, -11.149, 5.5], [-8.913, -8.576, 5.5], [-1.485, -0.858, 5.5], [-8.913, -13.722, 5.5], [-5.942, -12.007, 7.725], [-4.456, -9.434, 7.725], [-5.942, -6.861, 7.725], [-1.485, -9.434, 7.725], [-2.971, -6.861, 7.725], [-4.456, -4.288, 7.725], [0.0, -6.861, 7.725], [-1.485, -4.288, 7.725], [-2.971, -1.715, 7.725], [-7.427, -9.434, 7.725], [0.0, -1.715, 7.725], [-7.427, -4.288, 7.725], [-7.427, -12.865, 8.906], [-5.942, -10.292, 8.906], [-7.427, -7.719, 8.906], [-2.971, -10.292, 8.906], [-4.456, -7.719, 8.906], [-5.942, -5.146, 8.906], [-1.485, -7.719, 8.906], [-2.971, -5.146, 8.906], [-4.456, -2.573, 8.906], [-8.913, -10.292, 8.906], [-1.485, -2.573, 8.906], [-8.913, -5.146, 8.906], [-7.427, -11.149, 10.068], [-5.942, -8.576, 10.068], [-7.427, -6.003, 10.068], [-2.971, -8.576, 10.068], [-4.456, -6.003, 10.068], [-5.942, -3.43, 10.068], [-1.485, -6.003, 10.068], [-2.971, -3.43, 10.068], [-4.456, -11.149, 10.068], [0.0, -3.43, 10.068], [-1.486, -0.858, 10.068], [0.0, -8.576, 10.068], [-5.951, -12.01, 12.296], [-4.457, -9.428, 12.296], [-5.941, -6.86, 12.301], [-1.485, -9.425, 12.296], [-2.968, -6.852, 12.3], [-4.459, -4.29, 12.297], [-0.001, -6.86, 12.301], [-1.478, -4.293, 12.297], [-2.97, -1.716, 12.291], [-7.423, -9.44, 12.3], [0.006, -1.718, 12.297], [-7.434, -4.289, 12.3], [-7.432, -11.151, 14.552], [-5.947, -8.572, 14.557], [-7.423, -5.999, 14.559], [-2.975, -8.567, 14.542], [-4.456, -6.006, 14.559], [-5.945, -3.435, 14.544], [-1.48, -6.003, 14.554], [-2.965, -3.436, 14.529], [-4.462, -11.147, 14.525], [0.007, -3.429, 14.547], [-1.481, -0.849, 14.527], [-0.001, -8.568, 14.552], [-7.431, -12.866, 15.731], [-5.948, -10.298, 15.715], [-7.428, -7.715, 15.726], [-2.976, -10.286, 15.696], [-4.459, -7.719, 15.725], [-5.939, -5.145, 15.723], [-1.488, -7.711, 15.732], [-2.96, -5.145, 15.719], [-4.454, -2.577, 15.695], [0.005, -5.146, 15.735], [-1.477, -2.567, 15.699], [-0.004, 0.011, 15.715], [-5.929, -12.028, 16.837], [-4.467, -9.451, 16.84], [-5.942, -6.86, 16.893], [-1.511, -9.426, 16.84], [-2.974, -6.854, 16.874], [-4.433, -4.283, 16.842], [-0.001, -6.861, 16.902], [-1.468, -4.265, 16.852], [-2.967, -1.711, 16.797], [-7.423, -9.439, 16.874], [-0.006, -1.693, 16.848], [-7.43, -4.286, 16.871], [-10.654, -20.95, 19.74], [-8.057, -18.014, 19.771], [-14.477, -20.195, 19.736], [-11.92, -17.273, 19.773], [-9.323, -24.636, 19.748], [-15.736, -26.783, 19.741], [-13.11, -23.86, 19.783], [-12.807, -21.663, 23.03], [-10.229, -18.727, 23.057], [-7.681, -15.787, 23.058], [-14.068, -17.989, 23.045], [-11.495, -25.35, 23.065], [-8.996, -22.409, 23.017], [-15.313, -24.614, 23.058], [-14.882, -22.389, 26.263], [-12.335, -19.449, 26.263], [-9.789, -16.508, 26.263], [-7.242, -13.568, 26.263], [-13.608, -26.065, 26.263], [-11.062, -23.124, 26.263], [-8.515, -20.184, 26.263], [-10.637, -20.919, 29.466], [-8.091, -17.978, 29.466], [-14.457, -20.184, 29.466], [-11.911, -17.243, 29.466], [-9.364, -24.594, 29.466], [-15.73, -26.8, 29.466], [-13.184, -23.859, 29.466]]}, "work_of_adhesion_is_capped": "The calculated work to part is larger than the metal's own work of cohesion, so the work of adhesion is the latter. The work to part is the interface's, and a margin of under about 0.1 J/m² doesn't settle which would break first.", "run_times": ["search of a film's placings with PET-MAD (124 atoms): 45 s on 16 vCPUs (AMD EPYC).", "r²SCAN+rVV10 relaxation of a slab, 5 runs (28 to 124 atoms): 58 to 477 s each on 16 vCPUs (AMD EPYC, Intel Xeon)."]}